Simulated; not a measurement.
{"formula": "Ga2TeSeS", "space_group": "Cc", "property": "relaxed structure and formation energy", "method": {"name": "r²SCAN+rVV10", "program": "dft", "known_error": "On compounds with a large volume per atom in our tests, it missed measured formation enthalpies by 0.06 eV per atom and volumes by 1.7% on average. Its competing phases and elements may have used any of our builds. Put on one zero, their energies agreed within 0.13 meV per atom in nine of ten, but about one magnetic run in fifty ended in another state."}, "notes": ["A learned potential took the relaxation's first steps, and DFT finished it. No distortion of lower symmetry was looked for, except any that an order of spins or orbitals brings, so the crystal may be unstable against one.", "The values with spin–orbit coupling rest on a further run, with no atom moved. All the others leave it out.", "The hull is built from a list of measured and predicted phases of these elements, in the same method. Most of those were relaxed by a learned potential and then loosely by DFT, which in a few left the potential's cell as it was.", "A label such as Ga1 counts that element's sites, in the structure's order.", "Our list of phases has no other structure of this formula, so none was compared.", "The gap in r²SCAN+rVV10 is typically 20 to 30% too narrow, by our tests."], "structure": {"cell": {"a": 11.7, "b": 6.903, "c": 7.631, "beta": 121.27}, "sites": [["Ga", "4a", 0, 0.0535, 0], ["Ga", "4a", 0.1623, 0.386, 0.5061], ["Te", "4a", 0.0105, 0.4183, 0.1072], ["Se", "4a", 0.3606, 0.412, 0.1233], ["S", "4a", 0.1977, 0.0896, 0.6377]], "relaxed_in": "r²SCAN+rVV10", "before_relaxation": {"source": "a calculated one from the Open Quantum Materials Database", "space_group": "Cc", "cell": {"a": 11.831, "b": 6.961, "c": 7.727, "beta": 121.14}, "sites": [["Ga", "4a", 0, 0.0538, 0], ["Ga", "4a", 0.1624, 0.3865, 0.5056], ["Te", "4a", 0.0097, 0.4201, 0.107], ["Se", "4a", 0.3606, 0.4095, 0.123], ["S", "4a", 0.1974, 0.0885, 0.6323]]}}, "values": {"formation_energy_eV_per_atom": -0.608, "energy_above_hull_meV_per_atom": 37, "cohesive_energy_eV_per_atom": 3.48, "band_gap_eV": 2.04, "gap_is_direct": true, "least_direct_gap_eV": 2.04, "density_g_per_cm3": 4.77, "volume_Å3_per_atom": 26.34, "magnetic_order": "none", "formation_energy_with_spin_orbit_eV_per_atom": -0.604, "band_gap_with_spin_orbit_eV": 1.96, "least_direct_gap_with_spin_orbit_eV": 1.96, "dimensions_of_bonding": 3, "is_polar": true, "nearest_neighbours_Å": {"Ga–S": 2.22, "Ga–Se": 2.44, "Ga–Te": 2.62}, "neighbours": {"Ga1": "1 S at 2.22 Å, 2 Se at 2.47 Å and 1 Te at 2.63 Å [GaSSe₂Te tetrahedron, angles 100 to 119°]", "Ga2": "1 S at 2.22 Å, 1 Se at 2.44 Å and 2 Te at 2.62 and 2.64 Å [GaSSeTe₂ tetrahedron, angles 98 to 117°]", "Te": "3 Ga (1 at 2.62, 1 at 2.63 and 1 at 2.64 Å)", "Se": "3 Ga (1 at 2.44 and 2 at 2.47 Å)", "S": "2 Ga at 2.22 Å (107° apart)"}, "shortest_distances_of_other_pairs_Å": {"Ga–Ga": 3.57}, "lowest_mixture_of_other_formulas": [{"formula": "Ga2TeS2", "space_group": "I4_1md", "share_of_atoms": 0.5, "formation_energy_eV_per_atom": -0.69, "structure_is_from": "the Materials Project"}, {"formula": "Ga2TeSe2", "space_group": "I4_1md", "share_of_atoms": 0.5, "formation_energy_eV_per_atom": -0.6, "structure_is_from": "the Materials Project"}], "energy_above_that_mixture_meV_per_atom": 37}, "notes_on_the_results": {"notes": ["Through its 1 Te, 2 Se and 1 S, Ga1 shares corners with 7 Ga (Ga–S/Se/Te–Ga 100 to 109°). Through its 2 Te, 1 Se and 1 S, Ga2 shares corners with 7 Ga (Ga–S/Se/Te–Ga 100 to 109°).", "The formation energy is relative to α-Ga, trigonal Te, trigonal Se and orthorhombic S₈.", "No moments survive from a start with parallel spins.", "The band gap is direct, at Γ."]}, "run_times": {"relaxation_and_ground_state": ["The learned potential PET-MAD, first guess at the structure, which DFT may not use (10 atoms): 13 s on 4 vCPUs (AMD EPYC).", "r²SCAN+rVV10 single point, 3 runs (10 atoms): from 13 s (24 k-points) to 39 s (144 k-points) on 4 vCPUs (AMD EPYC), summing to 74 s.", "r²SCAN+rVV10 relaxation (10 atoms, 36 k-points, 5 steps): 9 s on 16 vCPUs (AMD EPYC).", "r²SCAN+rVV10 single point with band energies (10 atoms, 36 k-points, bands at 88 k-points): 17 s on 16 vCPUs (AMD EPYC).", "r²SCAN+rVV10 single point with band energies (10 atoms, 36 k-points, bands at 5 k-points): 19 s on 4 vCPUs (AMD EPYC).", "r²SCAN+rVV10+SOC single point with band energies (10 atoms, 24 k-points, bands at 11 k-points): 18 s on 16 vCPUs (AMD EPYC).", "Together these used 19 vCPU-minutes."]}}